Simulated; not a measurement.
{"formula": "Mo15S19", "space_group": "P6_3/m", "property": "magnetic ground state among collinear orders", "method": {"name": "r²SCAN", "program": "dft", "known_error": "On metals with no moment on V to Ni or in an f shell in our tests, it told rightly whether a magnet has a net moment or is an antiferromagnet in 4 of 7, gave moments to 7 of 18 that have no magnetic order, and made weak magnets' moments several times too large. Its competing phases and elements may have used one too. Put on one zero, their energies agreed within 0.13 meV per atom in nine of ten, but about one magnetic run in fifty ended in another state."}, "notes": ["The moments are spins alone, and a site's is that within a sphere whose radius is about 0.4 of its atom's shortest bond.", "A label such as Mo2 counts that element's sites, in the structure's order."], "caution": "Some of these results are doubtful; see the notes after them.", "structure": {"cell": {"a": 9.248, "c": 19.111}, "sites": [["Mo", "6h", 0.161, 0.5053, 0.25], ["Mo", "12i", 0.0157, 0.1738, 0.0632], ["Mo", "12i", 0.1733, 0.6814, 0.1302], ["S", "4e", 0, 0, 0.1598], ["S", "4f", "1/3", "2/3", 0.0337], ["S", "6h", 0.0392, 0.6896, 0.25], ["S", "12i", 0.0158, 0.3793, 0.1434], ["S", "12i", 0.0264, 0.3147, 0.5468]], "relaxed_in": "r²SCAN", "starting_structure": "a measured one from the Crystallography Open Database"}, "values": {"magnetic_order": "ferromagnetic", "kind_of_order_is_decided_in_this_method": false, "net_moment_μB_per_formula_unit": 0.88, "magnetisation_T": 0.014, "site_moments_μB": {"Mo2": 0.07}, "spin_polarisation_at_fermi_level_percent": -17, "list_of_orders": [{"order": "parallel spins", "energy_meV_per_magnetic_atom": 0}, {"order": "no moments", "energy_meV_per_magnetic_atom": 0.7}]}, "ground_state": {"method": "r²SCAN", "program": "dft", "energy_above_hull_meV_per_atom": 73}, "notes_on_the_results": {"notes": ["By their coarse meshes of k-points, the list's energies can be several meV off.", "The polarisation is averaged over about 0.1 eV, and is negative since it favours the minority spin.", "The magnetic order is undecided, since the lowest states are too close to rank with confidence. One of them has no moments, and the values are for another. DFT often gives a metal weak moments that the real one lacks, so this one's may not be real.", "No state is clearly lower than this one, of those found from eight collinear starts. The list's distances and energies, per magnetic atom, are from rougher runs with fewer k-points, on the structure relaxed from parallel spins. With the full k-points, and relaxed only where that promised a gain, the best other state lies 1.3 meV per magnetic atom higher. One rougher run, whose opposed spins are slight within the atomic spheres, ended 0.1 meV per magnetic atom above parallel spins, and isn't counted among the other states. The atoms that count as magnetic here are 2/5 of the Mo."]}}